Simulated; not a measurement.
{"formula": "K3Na2LiTeO6", "space_group": "Cc", "property": "electric field gradients and quadrupole couplings", "method": {"name": "r²SCAN", "program": "dft", "known_error": "In our tests on 74 crystals, 83 quadrupole couplings of various elements lay typically 10% from the measured ones, and within 25% four times in five, though small ones can be far off."}, "notes": ["The gradients are for atoms at rest. Vzz is the tensor's principal value of largest size. A coupling is the size of eQVzz/h, for the isotope's tabulated quadrupole moment Q (Stone, IAEA, INDC(NDS)-0833, 2021). A site's number counts its element's sites in the structure's order.", "Spin–orbit coupling is left out, which can move the gradients at and beside Te. In our tests it moved some heavy elements' by next to nothing, and Bi's in Bi₂Se₃ by over half.", "The remaining notes are on the crystal's structure and ground state.", "The gap in r²SCAN is typically 20 to 30% too narrow, by our tests."], "caution": "Some of these results are doubtful; see the notes after them.", "values": {"sites": {"K1": {"Vzz_1e21_V_per_m2": -6.55, "asymmetry": 0.4, "isotope": "39K", "quadrupole_coupling_size_MHz": 9.55, "highest_NQR_line_MHz": 4.9}, "K2": {"Vzz_1e21_V_per_m2": -2.71, "asymmetry": 0.45, "isotope": "39K", "quadrupole_coupling_size_MHz": 3.95, "highest_NQR_line_MHz": 2.04}, "K3": {"Vzz_1e21_V_per_m2": -3.66, "asymmetry": 0.3, "isotope": "39K", "quadrupole_coupling_size_MHz": 5.33, "highest_NQR_line_MHz": 2.71}, "Na1": {"Vzz_1e21_V_per_m2": -2.03, "asymmetry": 0.87, "Vzz_axis": "at 36° to its shortest bond (to O)", "isotope": "23Na", "quadrupole_coupling_size_MHz": 5.11, "highest_NQR_line_MHz": 2.86}, "Na2": {"Vzz_1e21_V_per_m2": 2.0, "asymmetry": 0.84, "Vzz_axis": "at 63° to its shortest bond (to O)", "isotope": "23Na", "quadrupole_coupling_size_MHz": 5.04, "highest_NQR_line_MHz": 2.8}, "Li": {"Vzz_1e21_V_per_m2": 0.21, "asymmetry": 0.91, "isotope": "7Li", "quadrupole_coupling_size_MHz": 0.203, "highest_NQR_line_MHz": 0.115}, "Te": {"Vzz_1e21_V_per_m2": -4.66, "asymmetry": 0.42}, "O1": {"Vzz_1e21_V_per_m2": 11.1, "asymmetry": 0.04, "isotope": "17O", "quadrupole_coupling_size_MHz": 6.89, "highest_NQR_line_MHz": 2.07}, "O2": {"Vzz_1e21_V_per_m2": 11.2, "asymmetry": 0.1, "isotope": "17O", "quadrupole_coupling_size_MHz": 6.92, "highest_NQR_line_MHz": 2.07}, "O3": {"Vzz_1e21_V_per_m2": 11.7, "asymmetry": 0.15, "isotope": "17O", "quadrupole_coupling_size_MHz": 7.24, "highest_NQR_line_MHz": 2.16}, "O4": {"Vzz_1e21_V_per_m2": 11.2, "asymmetry": 0.04, "isotope": "17O", "quadrupole_coupling_size_MHz": 6.96, "highest_NQR_line_MHz": 2.09}, "O5": {"Vzz_1e21_V_per_m2": 10.8, "asymmetry": 0.12, "isotope": "17O", "quadrupole_coupling_size_MHz": 6.68, "highest_NQR_line_MHz": 2.0}, "O6": {"Vzz_1e21_V_per_m2": 11.2, "asymmetry": 0.16, "isotope": "17O", "quadrupole_coupling_size_MHz": 6.92, "highest_NQR_line_MHz": 2.06}}}, "structure": {"cell": {"a": 9.238, "b": 11.909, "c": 6.761, "beta": 93.7}, "sites": [["K", "4a", 0, 0.0167, 0], ["K", "4a", 0.1476, 0.4598, 0.5343], ["K", "4a", 0.3294, 0.0485, 0.3464], ["Na", "4a", 0.0476, 0.2709, 0.8826], ["Na", "4a", 0.2443, 0.2854, 0.1854], ["Li", "4a", 0.1368, 0.2196, 0.5323], ["Te", "4a", 0.3892, 0.2426, 0.781], ["O", "4a", 0.0025, 0.3799, 0.1805], ["O", "4a", 0.0637, 0.1627, 0.2823], ["O", "4a", 0.2136, 0.1473, 0.7699], ["O", "4a", 0.2771, 0.3673, 0.878], ["O", "4a", 0.3323, 0.2874, 0.507], ["O", "4a", 0.4469, 0.1996, 0.0552]], "relaxed_in": "r²SCAN", "starting_structure": "a measured one from the Crystallography Open Database"}, "ground_state": {"method": "r²SCAN", "program": "dft", "energy_above_hull_meV_per_atom": 0, "magnetic_order": "none"}, "notes_on_the_results": {"notes": ["Where the asymmetry is near 1, Vzz's sign and axis say little."]}, "run_times": {"this_property": ["r²SCAN single point with electric field gradients (26 atoms, 96 k-points): 15 s on 16 vCPUs (AMD EPYC)."]}}